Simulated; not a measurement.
{"formula": "SrCaMnNbO6", "space_group": "I-4m2", "property": "magnetocrystalline anisotropy and orbital moments", "method": {"name": "r²SCAN with spin–orbit coupling, in the projected form, by second variation", "program": "dft", "known_error": "Our tests hardly cover such a crystal, and so don't give its error. r²SCAN has no unique form for spins that can tilt. On 60 random magnets with small cells, in the DFT code but with older PAW data and coarser k-meshes, the spin–orbit part in its multicollinear form, which we trust less, differed from the projected form's by a median of 21%, and had the other sign for 6. In the projected form, second variation came within 10% of self-consistent runs for 56 of the 58 of those that had both."}, "notes": ["These values belong to the calculated collinear order, which may well not be the real one, and another order would have others.", "None of the insulators with first-row d³ or high-spin d⁵ ions that we set against measurement had a measured anisotropy over 0.3 meV per magnetic atom. Where the calculated one was larger, PBE and r²SCAN have differed by as much as a factor of two or three.", "An element's sites are numbered as they come in the structure.", "The remaining notes are on the crystal's structure and ground state.", "In our tests on oxides, the gap in r²SCAN with a U missed measured ones by 0.5 eV on average, and was about as often too wide as too narrow.", "r²SCAN+U can choose the wrong magnetic order, or give one to a crystal that really has none.", "With a U, an order of the d orbitals can distort a crystal far more than it really does."], "caution": "Some of these results are doubtful; see the notes after them.", "values": {"anisotropy_constant_MJ_per_m3": 1.14, "anisotropy_energy_meV_per_magnetic_atom": 0.88, "easy_axis": "c", "direction_is_clear_of_the_known_error": null, "orbital_moments_μB": {"spins along c": {"Mn": -0.024}, "spins along [110]": {"Mn": -0.003}}}, "structure": {"cell": {"a": 5.473, "c": 8.236}, "sites": [["Sr", "2a", 0, 0, 0], ["Ca", "2b", 0, 0, 0.5], ["Mn", "2c", 0, 0.5, 0.25], ["Nb", "2d", 0, 0.5, 0.75], ["O", "4f", 0, 0.5, 0.512], ["O", "8h", 0.2457, 0.7457, 0.25]], "relaxed_in": "r²SCAN+U (U = 1.7 eV on Mn)", "starting_structure": "a calculated one from the Materials Project"}, "ground_state": {"method": "r²SCAN+U", "program": "dft", "energy_above_hull_meV_per_atom": 60, "magnetic_order": "antiferromagnetic"}, "notes_on_the_results": {"notes": ["In the calculated order, spins are opposed in all of the Mn–Mn pairs at 5.47 Å and in half at 5.65 Å. The real crystal's pattern can be another.", "These values may be far off, even in sign, since it is an insulator whose Mn has 4 of one spin's d orbitals, and none of the other's, over 80% full.", "Spin–orbit coupling is added to the collinear state by second variation. In r²SCAN the spin moments within atomic spheres are Mn ±3.19, O1 ±0.06 μB. This calculation leaves out the U, so its moments and gap differ from the ground state's. Without spin–orbit coupling, and on a rough k-mesh, the gap is about 0.4 eV.", "The easiest direction comes out as c. Spins along [110] cost 0.88 meV per magnetic atom more, and along [1 −1 0], the hardest, 0.88. The barrier between the first two is K = 1.14 MJ/m³.", "In meV per magnetic atom, the energy along [110] less that along c is made of +0.87 from spin–orbit coupling in second variation and +0.01 from the dipolar fields between the atoms (without a sample's shape). Half the change in each element's spin–orbit energy is Sr +0.00, Ca +0.00, Mn +0.83, Nb +0.08, O −0.03. That splits what two elements cause together equally between them, and would add up to the first part if second order were exact.", "Orbital moments are means over a site's atoms, projected on orthogonalised (Löwdin) atomic orbitals, in second variation, and positive where parallel to the atom's spin.", "The dipolar part is summed over the spin density of the run without spin–orbit coupling. It leaves out each atom's field on itself, taking an atom to be all the points that lie nearest to it. With touching spheres as the atoms, it would be +0.02 meV per magnetic atom, in place of +0.01.", "In its projected form, r²SCAN sees the spin density only along the direction that is being tested, so a tilt of the spins away from that direction has no exchange field.", "The finest k-mesh has 512 points, with a smearing of 0.05 eV. The directions are compared by their free energies at that smearing. The PAW data and the cutoff, of 594 eV, are the defaults of the DFT code.", "The anisotropy is for 0 K, and includes the dipolar energy. We haven't tested the orbital moments against measurements. The anisotropy belongs to the distorted crystal, and can be quite different in space group F-43m, with which the relaxation began.", "The remaining notes are on the crystal's structure and ground state.", "The crystal's relaxation began in space group F-43m with 10 atoms in the primitive cell, and didn't keep that symmetry.", "Another structure of this formula, one from the Materials Project in space group Cm, lies 41 meV per atom below the crystal."]}, "run_times": {"this_property": ["r²SCAN single point (20 atoms, 64 k-points, spin-polarised): 44 s on 4 vCPUs (Intel Xeon).", "NumPy and SciPy, dipolar sum over the spin density: 13 s on 4 vCPUs (Intel Xeon).", "r²SCAN single point with force-theorem magnetic anisotropy, continued from the converged state, 2 runs (20 atoms, 64 k-points, spin-polarised): 2.1 min and 6.3 min (512-point k-mesh for the non-self-consistent bands) on 4 vCPUs (Intel Xeon).", "Together these used 38 vCPU-minutes."]}}